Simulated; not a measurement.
{"formula": "Tl2MgSnCl6", "space_group": "P2_1/c", "property": "electric field gradients and quadrupole couplings", "method": {"name": "r²SCAN+rVV10", "program": "dft", "known_error": "In our tests on 74 crystals, 83 quadrupole couplings of various elements lay typically 10% from the measured ones, and within 25% four times in five, though small ones can be far off."}, "notes": ["The gradients are for atoms at rest. Vzz is the tensor's principal value of largest size. A coupling is the size of eQVzz/h, for the isotope's tabulated quadrupole moment Q (Stone, IAEA, INDC(NDS)-0833, 2021). A site's number counts its element's sites in the structure's order.", "Spin–orbit coupling is left out, which can move the gradients at and beside Tl and Sn. In our tests it moved some heavy elements' by next to nothing, and Bi's in Bi₂Se₃ by over half.", "We haven't compared a gradient at Tl with measurement, so the known error doesn't cover it.", "The remaining notes are on the crystal's structure and ground state.", "Without spin–orbit coupling, the gap in r²SCAN+rVV10 of a halide of Tl or Pb is typically about 10% too narrow.", "With spin–orbit coupling a gap in r²SCAN+rVV10 is usually too narrow, so it needn't be nearer the real one than the gap without."], "values": {"sites": {"Tl": {"Vzz_1e21_V_per_m2": -3.78, "asymmetry": 0.55}, "Mg": {"Vzz_1e21_V_per_m2": -0.093, "asymmetry": 0.28, "isotope": "25Mg", "quadrupole_coupling_size_MHz": 0.448, "highest_NQR_line_MHz": 0.133}, "Sn": {"Vzz_1e21_V_per_m2": -0.9, "asymmetry": 0.36}, "Cl1": {"Vzz_1e21_V_per_m2": 7.14, "asymmetry": 0.03, "Vzz_axis": "at 13° to its shortest bond (to Mg)", "isotope": "35Cl", "quadrupole_coupling_size_MHz": 14.1, "highest_NQR_line_MHz": 7.05}, "Cl2": {"Vzz_1e21_V_per_m2": 7.12, "asymmetry": 0.05, "Vzz_axis": "at 20° to its shortest bond (to Mg)", "isotope": "35Cl", "quadrupole_coupling_size_MHz": 14.1, "highest_NQR_line_MHz": 7.03}, "Cl3": {"Vzz_1e21_V_per_m2": 7.04, "asymmetry": 0.35, "Vzz_axis": "at 14° to its shortest bond (to Mg)", "isotope": "35Cl", "quadrupole_coupling_size_MHz": 13.9, "highest_NQR_line_MHz": 7.1}}}, "structure": {"cell": {"a": 7.072, "b": 7.446, "c": 12.577, "beta": 124.54}, "sites": [["Tl", "4e", 0.228, 0.0686, 0.7492], ["Mg", "2a", 0, 0, 0], ["Sn", "2d", 0.5, 0, 0.5], ["Cl", "4e", 0.1386, 0.2134, 0.4615], ["Cl", "4e", 0.2549, 0.6807, 0.4616], ["Cl", "4e", 0.3163, 0.0109, 0.2352]], "relaxed_in": "r²SCAN+rVV10", "starting_structure": "a calculated one from the Alexandria database"}, "ground_state": {"method": "r²SCAN+rVV10", "program": "dft", "energy_above_hull_meV_per_atom": 36, "magnetic_order": "none"}, "notes_on_the_results": {"notes": ["By Löwdin's projections, Cl1's p orbital along the axis of Vzz holds 1.79 electrons, and the two across it 1.88 each on average; Cl2's p orbital along the axis of Vzz holds 1.79 electrons, and the two across it 1.88 each on average; Cl3's p orbital along the axis of Vzz holds 1.79 electrons, and the two across it 1.88 each on average. These counts move charge from anions to cations, so they compare only between sites with like neighbours, and to about 0.03 electron. In our tests an imbalance of under 0.2 electron followed the gradient poorly."]}, "run_times": {"this_property": ["r²SCAN+rVV10 single point with electric field gradients (20 atoms, 72 k-points): 19 s on 16 vCPUs (Intel Xeon).", "r²SCAN+rVV10 single point (20 atoms, 72 k-points): 27 s on 16 vCPUs (Intel Xeon).", "Together these used 12 vCPU-minutes."]}}